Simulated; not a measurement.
{"formula": "Sc5Co4Al", "space_group": "P4/mmm", "property": "orbital make-up of the electronic states", "method": {"name": "r²SCAN, with Löwdin's projections of the states", "program": "our DFT code", "known_error": "In our tests on 61 crystals, our DFT code and VASP agreed within 0.05 eV on a centre and 1 point on a share nine times in ten, but another choice of orbitals often changes a share by 10 to 60% of itself, and typically moves a centre by 0.1 eV, or by 0.3 for an early metal's d and 0.7 for a metal's p."}, "notes": ["Our DFT code projects the states on free atoms' orbitals, made orthogonal by Löwdin's method, and our own script averages over energy, so counts and shares are approximate.", "A shell's centre is the mean energy of the middle 80% of its filled states, over all its element's atoms, and its marks are the means around their 10% and 90% points. Its count includes its share of the bonds, so a formally empty shell has one too.", "Energies are from the Fermi level, and states are counted down to −12 eV, or −17 for Sc 3d and Al 3p. A shell may have gaps between its marks, so its centre is a mean and needn't be a level. Weight in a distant band can pull a mark far out, and the centre too.", "Densities of states are of both spins, and are converged to about 5%, except beside narrow peaks and in dips. Those at the Fermi level are averaged over about 0.1 eV, so beside a steep edge they take in its tail.", "The rest of the states lies in shells that aren't named, such as most elements' outer s, or in no orbital, as between the atoms. Most metals' empty p shells aren't projected on, so their neighbours' counts and shares take in part of that weight.", "The d shell of Sc is wide enough to take in part of the neighbours' states, so its weight in the filled states and at the Fermi level can be too high.", "The remaining notes are on the crystal's structure and ground state.", "r²SCAN puts the magnetic metals Cr, Fe and Co too low in energy beside many of their compounds, so one that has been made can seem unstable, most of all where that element is among its competing phases.", "r²SCAN can give a metal moments that are too large, or that the real one lacks, and can choose the wrong order."], "caution": "The crystal's structure or ground state is in some doubt; see the notes after the results.", "values": {"filled_shells": {"Sc 3d": {"electrons_per_atom": 2.0, "centre_eV": -1.7, "lower_mark_eV": -3.4, "upper_mark_eV": -0.5}, "Co 3d": {"electrons_per_atom": 7.9, "centre_eV": -1.73, "lower_mark_eV": -2.9, "upper_mark_eV": -0.8}, "Al 3p": {"electrons_per_atom": 2.5, "centre_eV": -2.39, "lower_mark_eV": -5.5, "upper_mark_eV": -0.6}}, "states_at_the_fermi_level_per_eV_per_atom": 0.43, "mean_states_per_eV_per_atom_in_ranges_from_the_fermi_level": {"−1.5 to 0 eV": 1.32, "−0.3 to 0 eV": 0.38, "0 to 0.3 eV": 0.38, "0 to 1.5 eV": 0.43}, "shares_at_the_fermi_level_percent": {"Sc 3d": 43, "Co 3d": 19, "Al 3p": 9, "the rest": 30}, "states_at_the_fermi_level_per_eV_per_atom_of_its_element": {"Sc 3d": 0.37, "Co 3d": 0.2, "Al 3p": 0.37}}, "structure": {"cell": {"a": 3.18, "c": 16.199}, "sites": [["Sc", "1a", 0, 0, 0], ["Sc", "2g", 0, 0, 0.1919], ["Sc", "2g", 0, 0, 0.382], ["Co", "2h", 0.5, 0.5, 0.0971], ["Co", "2h", 0.5, 0.5, 0.2935], ["Al", "1d", 0.5, 0.5, 0.5]], "relaxed_in": "r²SCAN", "starting_structure": "a calculated one from the Alexandria database"}, "ground_state": {"method": "r²SCAN", "program": "our DFT code", "energy_above_hull_meV_per_atom": 4, "magnetic_order": "antiferromagnetic", "kind_of_order_is_decided_in_this_method": false}, "notes_on_the_results": {"notes": ["Within 1.5 eV of the Fermi level the density of states, per eV and atom and averaged over about 0.1 eV, is highest (2.26) at −1.45 eV. It stays above half of that from −2.83 to −0.53 eV, which reaches beyond those 1.5 eV. Within 1.5 eV of the Fermi level it is lowest (0.29) at +0.50 eV.", "The remaining notes are on the crystal's structure and ground state.", "The magnetic order is undecided, since the lowest states are too close to rank with confidence."]}, "run_times": {"this_property": ["Our DFT code, r²SCAN single point with density of states (20 atoms, 363 k-points, 1,323-point k-mesh for the density of states, spin-polarised): 1.7 min on 16 vCPUs (AMD EPYC)."]}}